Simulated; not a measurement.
{"formula": "BaCaSi2", "space_group": "Amm2", "property": "orbital make-up of the electronic states", "method": {"name": "r²SCAN, with Löwdin's projections of the states", "program": "our DFT code", "known_error": "In our tests on 61 crystals, our DFT code and VASP agreed within 0.05 eV on a centre and 1 point on a share nine times in ten, but another choice of orbitals often changes a share by 10 to 60% of itself, and typically moves a centre by 0.1 eV, or by 0.3 for an early metal's d and 0.7 for a metal's p."}, "notes": ["Our DFT code projects the states on free atoms' orbitals, made orthogonal by Löwdin's method, and our own script averages over energy, so counts and shares are approximate.", "A shell's centre is the mean energy of the middle 80% of its filled states, over all its element's atoms, and its marks are the means around their 10% and 90% points. Its count includes its share of the bonds, so a formally empty shell has one too.", "Energies are from the Fermi level, and states are counted down to −17 eV. A shell may have gaps between its marks, so its centre is a mean and needn't be a level. Weight in a distant band can pull a mark far out, and the centre too.", "Densities of states are of both spins, and are converged to about 5%, except beside narrow peaks and in dips. Those at the Fermi level are averaged over about 0.1 eV, so beside a steep edge they take in its tail.", "The rest of the states lies in shells that aren't named, such as most elements' outer s, or in no orbital, as between the atoms. Most metals' empty p shells aren't projected on, so their neighbours' counts and shares take in part of that weight.", "The empty d shells of Ba and Ca are projected on for the shares, and not for the counts.", "The d shells of Ba and Ca are wide enough to take in part of the neighbours' states, so their weight at the Fermi level can be too high.", "These states are calculated without spin–orbit coupling, which would split Ba 5p."], "values": {"filled_shells": {"Ba 5p": {"electrons_per_atom": 6.0, "centre_eV": -13.85, "lower_mark_eV": -14.1, "upper_mark_eV": -13.1}, "Si 3p": {"electrons_per_atom": 3.6, "centre_eV": -2.54, "lower_mark_eV": -6.6, "upper_mark_eV": -0.9}}, "states_at_the_fermi_level_per_eV_per_atom": 0.3, "mean_states_per_eV_per_atom_in_ranges_from_the_fermi_level": {"−1.5 to 0 eV": 0.44, "−0.3 to 0 eV": 0.33, "0 to 0.3 eV": 0.32, "0 to 1.5 eV": 0.64}, "shares_at_the_fermi_level_percent": {"Ba 5d": 39, "Si 3p": 26, "Ca 3d": 20, "the rest": 15}, "states_at_the_fermi_level_per_eV_per_atom_of_its_element": {"Ba 5d": 0.47, "Ca 3d": 0.25, "Si 3p": 0.16}}, "structure": {"cell": {"a": 4.011, "b": 4.733, "c": 11.936}, "sites": [["Ba", "2a", 0, 0, 0], ["Ca", "2b", 0.5, 0, 0.2691], ["Si", "2a", 0, 0, 0.7156], ["Si", "2b", 0.5, 0, 0.5959]], "relaxed_in": "r²SCAN", "starting_structure": "a calculated one from the Open Quantum Materials Database"}, "ground_state": {"method": "r²SCAN", "program": "our DFT code", "energy_above_hull_meV_per_atom": 44, "magnetic_order": "none"}, "notes_on_the_results": {"notes": ["Within 1.5 eV of the Fermi level the density of states, per eV and atom and averaged over about 0.1 eV, is highest (1.01) at +1.20 eV. It stays above half of that from +0.48 to +1.48 eV. Within 1.5 eV of the Fermi level it is lowest (0.25) at −0.45 eV."]}, "run_times": {"this_property": ["Our DFT code, r²SCAN single point with density of states, 2 runs (4 atoms, 576 k-points, 3,600-point k-mesh for the density of states): 17 to 24 s each on 16 vCPUs (AMD EPYC).", "Of these, the runs added for the analysis of the shells (methods run: r²SCAN) used 6.4 vCPU-minutes.", "Of these, the runs added for the analysis of the Fermi level (methods run: r²SCAN) used 4.5 vCPU-minutes.", "A calculation may also rest on runs that weren't added for it."]}}